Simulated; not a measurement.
{"formula": "LaMn2AsN2", "space_group": "P2_1/m", "property": "relaxed structure and formation energy", "method": {"name": "r²SCAN", "program": "dft", "known_error": "On magnetic metals in our tests, it missed measured formation enthalpies by 0.08 eV per atom and volumes by 2% on average. Its competing phases and elements may have used one too. Put on one zero, their energies agreed within 0.13 meV per atom in nine of ten, but about one magnetic run in fifty ended in another state."}, "notes": ["A learned potential took the relaxation's first steps, and DFT finished it. No distortion of lower symmetry was looked for, except any that an order of spins or orbitals brings, so the crystal may be unstable against one.", "The hull is built from a list of measured and predicted phases of these elements, in the same method. Most of those were relaxed by a learned potential and then loosely by DFT, which in a few left the potential's cell as it was.", "In our tests the cohesive energies of 22 transition metals missed by 0.4 eV per atom on average, and a compound carries its elements' errors in proportion.", "A label such as N1 counts that element's sites, in the structure's order.", "Our list of phases has no other structure of this formula, so none was compared.", "r²SCAN can give a metal moments that are too large, or that the real one lacks, and can choose the wrong order."], "caution": "Some of these results are doubtful; see the notes after them.", "structure": {"cell": {"a": 5.949, "b": 4.765, "c": 7.038, "beta": 109.92}, "sites": [["La", "2e", 0.1881, 0.25, 0.3637], ["Mn", "4f", 0.3761, 0.4999, 0.8184], ["As", "2e", 0.747, 0.25, 0.9343], ["N", "2e", 0.1418, 0.25, 0.6946], ["N", "2e", 0.597, 0.25, 0.3673]], "relaxed_in": "r²SCAN", "before_relaxation": {"source": "a calculated one from the Alexandria database", "space_group": "P2_1/m", "cell": {"a": 5.95, "b": 4.805, "c": 7.115, "beta": 110.08}, "sites": [["La", "2e", 0.1872, 0.25, 0.3586], ["Mn", "4f", 0.3648, 0.5007, 0.8045], ["As", "2e", 0.7326, 0.25, 0.9411], ["N", "2e", 0.1355, 0.25, 0.6916], ["N", "2e", 0.6024, 0.25, 0.3719]]}}, "values": {"formation_energy_eV_per_atom": -0.722, "energy_above_hull_meV_per_atom": 282, "cohesive_energy_eV_per_atom": 4.53, "band_gap_eV": 0.0, "states_at_fermi_level_per_eV_per_atom": 0.19, "unenhanced_sommerfeld_coefficient_mJ_per_K2_per_mol_of_atoms": 0.44, "density_g_per_cm3": 6.23, "volume_Å3_per_atom": 15.63, "magnetic_order": "antiferromagnetic", "kind_of_order_is_decided_in_this_method": false, "net_moment_μB_per_formula_unit": 0.0, "dimensions_of_bonding": 3, "is_polar": false, "nearest_neighbours_Å": {"Mn–N": 1.81, "Mn–As": 2.39, "La–N": 2.42}, "neighbours": {"La": "6 N (2 at 2.42 to 2.44 and 4 at 3.02 to 3.04 Å, the nearest two 115° apart), 6 Mn (2 at 3.24, 2 at 3.38 and 2 at 3.47 Å) and 3 As (1 at 3.26 and 2 at 3.28 Å) [1 more N at 3.52 Å]", "Mn": "2 N at 1.81 and 1.82 Å (109° apart), 3 Mn (2 at 2.38 and 1 at 2.48 Å), 2 As at 2.39 and 2.42 Å and 3 La (1 at 3.24, 1 at 3.38 and 1 at 3.47 Å) [MnN₂As₂ tetrahedron, angles 106 to 118°; 2 more Mn at 3.44 Å]", "As": "4 Mn (2 at 2.39 and 2 at 2.42 Å) and 3 La (1 at 3.26 and 2 at 3.28 Å)", "N1": "2 Mn at 1.81 Å (82° apart) and 3 La (1 at 2.44 and 2 at 3.02 Å)", "N2": "2 Mn at 1.82 Å (82° apart) and 3 La (1 at 2.42 and 2 at 3.04 Å)"}, "lowest_mixture_of_other_formulas": [{"formula": "MnN", "space_group": "Fm-3m", "share_of_atoms": 0.667, "formation_energy_eV_per_atom": -0.587, "structure_is_from": "the Materials Project"}, {"formula": "LaAs", "space_group": "Fm-3m", "share_of_atoms": 0.333, "formation_energy_eV_per_atom": -1.838, "structure_is_from": "the Materials Project"}], "energy_above_that_mixture_meV_per_atom": 282}, "notes_on_the_results": {"notes": ["The states at the Fermi level are averaged over about 0.1 eV. Its bands overlap so little that this average may be what gives it most of them, so they and the Sommerfeld coefficient are only rough.", "Through its 3 As and 6 N, La shares faces with 2 La, edges with 6 La and 6 Mn, and corners with 12 Mn. Through its 2 As and 2 N, Mn shares edges with 3 La and 3 Mn, and corners with 6 La and 2 Mn (Mn–As–Mn 91°).", "The formation energy is relative to double hcp La, antiferromagnetic δ-Mn (lower in r²SCAN than its usual form), black As (not its usual form) and N₂ molecules.", "The magnetic order is undecided, since the lowest states are too close to rank with confidence.", "Against the structure on which the magnetic orders were first compared, the lowest one's relaxation shifts atoms by up to 0.06 Å.", "It has no gap, as the valence and conduction bands overlap, by at least 0.09 eV.", "Its bands, in r²SCAN, touch or overlap only slightly, and that functional can close a real gap."]}, "run_times": {"relaxation_and_ground_state": ["The learned potential PET-OMat, first guess at the structure, which DFT may not use (12 atoms): 9 s on 4 vCPUs (AMD EPYC).", "r²SCAN single point, 2 runs (12 atoms): 17 s (240 k-points, light settings) and 23 s (48 k-points, spin-polarised) on 4 vCPUs (AMD EPYC).", "r²SCAN single point, 29 runs (spin-polarised): from 13 s (12 atoms, 240 k-points, light settings) to 49 s (24 atoms, 280 k-points) on 16 vCPUs (AMD EPYC), summing to 11 min.", "r²SCAN relaxation, 10 runs: from 19 s (12 atoms, 200 k-points, 7 steps) to 80 s (12 atoms, 200 k-points, spin-polarised, 9 steps) on 16 vCPUs (AMD EPYC), summing to 7.5 min.", "r²SCAN single point (12 atoms, 240 k-points, spin-polarised, light settings): 50 s on 16 vCPUs (AMD EPYC).", "r²SCAN single point with band energies, 3 runs (24 atoms, 280 k-points, spin-polarised): from 33 s (bands at 38 k-points) to 1.7 min (bands at 189 k-points) on 16 vCPUs (AMD EPYC), summing to 2.9 min.", "Together these used 6.1 vCPU-hours."]}}